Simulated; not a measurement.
{"formula": "HfNi5P", "space_group": "P4/mmm", "property": "plasma frequency and Fermi velocity", "method": {"name": "r²SCAN", "program": "The DFT code and BoltzTraP2 26.3.1", "known_error": "In our tests on 28 metals, its plasma frequencies missed the measured ones by 13% in the median and were mostly too high, most of all in the magnets Fe and FeSn, at 1.7 and 2.6 times the measured."}, "notes": ["BoltzTraP2 interpolated the bands from 550 irreducible k-points. The sums over the Fermi surface are at 300 K, without spin–orbit coupling. The plasma frequency is Drude's, unscreened. All electrons are taken to have one mean free path λ, which isn't calculated. Correlations that make electrons heavier are left out."], "structure": {"cell": {"a": 3.664, "c": 6.384}, "sites": [["Hf", "1a", 0, 0, 0], ["Ni", "1c", 0.5, 0.5, 0], ["Ni", "4i", 0, 0.5, 0.2974], ["P", "1d", 0.5, 0.5, 0.5]], "relaxed_in": "r²SCAN", "starting_structure": "a calculated one from the Alexandria database"}, "values": {"plasma_frequency_eV": 2.63, "rms_fermi_velocity_1e5_m_per_s": 2.43, "resistivity_times_mean_free_path_1e-16_ohm_m2": 21.0, "lowest_plasma_frequency_eV": 2.49, "highest_plasma_frequency_eV": 2.69, "resistivity_times_mean_free_path_along_best_axis_1e-16_ohm_m2": 18.6, "resistivity_times_mean_free_path_along_worst_axis_1e-16_ohm_m2": 28.2}, "ground_state": {"method": "r²SCAN", "program": "dft", "energy_above_hull_meV_per_atom": 46, "magnetic_order": "none"}, "notes_on_the_results": {"notes": ["The plasma frequency is 2.69 eV in the ab plane and 2.49 along c, with a root mean square of 2.63. On their own k-mesh, these sums have 0.55 states per eV and atom at the Fermi level.", "The resistivity times λ is 18.6 × 10⁻¹⁶ Ω m² in the ab plane and 28.2 along c, with a harmonic mean of 21.0."]}, "run_times": {"this_property": ["r²SCAN single point with band energies, 4 runs (7 atoms, 486 k-points): from 14 s (bands at 90 k-points) to 28 s (bands at 320 k-points) on 4 vCPUs (AMD EPYC), summing to 88 s.", "r²SCAN single point with band energies (7 atoms, 486 k-points, bands at 550 k-points): 13 s on 16 vCPUs (AMD EPYC).", "BoltzTraP2, band interpolation and Boltzmann transport, 3 runs (7 atoms, 3 bands): from 4 s (220 irreducible k-points) to 7 s (550 irreducible k-points) on 4 vCPUs (AMD EPYC), summing to 16 s.", "Together these used 10 vCPU-minutes."]}}